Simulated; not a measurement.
{"formula": "Ba3ZnGe2O8", "space_group": "P-3m1", "property": "orbital make-up of the electronic states", "method": {"name": "r²SCAN, with Löwdin's projections of the states", "program": "our DFT code", "known_error": "In our tests on 61 crystals, our DFT code and VASP agreed within 0.05 eV on a centre and 1 point on a share nine times in ten, but another choice of orbitals often changes a share by 10 to 60% of itself, and typically moves a centre by 0.1 eV, or by 0.3 for an early metal's d and 0.7 for a metal's p."}, "notes": ["Our DFT code projects the states on free atoms' orbitals, made orthogonal by Löwdin's method, and our own script averages over energy, so counts and shares are approximate.", "A shell's centre is the mean energy of the middle 80% of its filled states, over all its element's atoms, and its marks are the means around their 10% and 90% points. Its count includes its share of the bonds, so a formally empty shell has one too.", "What a shell has below the lowest energy that is counted, as in the 2s bands of N, O and F, is left out, so its count can be short.", "In our tests against measurement (in arXiv:1505.05245 and arXiv:2007.11150), r²SCAN put the d states of Zn and Cd 1.6 to 3.2 eV too high.", "Energies are from the valence-band top, and states are counted down to −12 eV, or −17 for Ba 5p, Zn 3d and Ge 4s. A shell may have gaps between its marks, so its centre is a mean and needn't be a level. Weight in a distant band can pull a mark far out, and the centre too.", "The shares of the highest filled and the lowest empty state are means over any states that are degenerate with them. Those within 0.3 eV can differ, since a flatter band nearby can outweigh that state.", "The empty d shell of Ba is projected on for the shares, and not for the counts.", "The d shell of Ba is wide enough to take in part of the neighbours' states, so its weight in the filled states can be too high.", "These states are calculated without spin–orbit coupling, which would split Ba 5p.", "The remaining notes are on the crystal's structure and ground state.", "The gap in r²SCAN is typically 20 to 30% too narrow, by our tests."], "caution": "Some of these results are doubtful; see the notes after them.", "values": {"filled_shells": {"Ba 5p": {"electrons_per_atom": 5.9, "centre_eV": -10.21, "lower_mark_eV": -10.6, "upper_mark_eV": -9.0}, "Zn 3d": {"electrons_per_atom": 10.0, "centre_eV": -4.13, "lower_mark_eV": -4.9, "upper_mark_eV": -2.1}, "Ge 4s": {"electrons_per_atom": 0.5, "centre_eV": -6.3, "lower_mark_eV": -7.6, "upper_mark_eV": -4.0}, "Ge 4p": {"electrons_per_atom": 1.0, "centre_eV": -3.18, "lower_mark_eV": -6.1, "upper_mark_eV": -1.7}, "O 2p": {"electrons_per_atom": 5.2, "centre_eV": -1.52, "lower_mark_eV": -4.8, "upper_mark_eV": -0.3}}, "shares_within_0.3_eV_of_the_valence_band_top_percent": {"O 2p": 93, "Ba 5d": 2, "Zn 3d": 2, "the rest": 2}, "shares_within_0.3_eV_of_the_conduction_band_bottom_percent": {"Ge 4s": 15, "O 2p": 11, "Ba 5d": 1, "the rest": 72}, "shares_of_the_highest_filled_state_percent": {"O 2p": 93, "Zn 3d": 4, "Ba 5d": 2, "the rest": 2}, "shares_of_the_lowest_empty_state_percent": {"Ge 4s": 15, "O 2p": 9, "Ba 5d": 1, "the rest": 76}}, "structure": {"cell": {"a": 5.727, "c": 7.393}, "sites": [["Ba", "1a", 0, 0, 0], ["Ba", "2d", "1/3", "2/3", 0.342], ["Zn", "1b", 0, 0, 0.5], ["Ge", "2d", "1/3", "2/3", 0.7744], ["O", "2d", "1/3", "2/3", 0.0066], ["O", "6i", 0.1687, 0.8313, 0.6803]], "relaxed_in": "r²SCAN", "starting_structure": "a calculated one from the Alexandria database"}, "ground_state": {"method": "r²SCAN", "program": "our DFT code", "energy_above_hull_meV_per_atom": 42, "magnetic_order": "none"}, "notes_on_the_results": {"notes": ["The highest energy at which Ba 5p holds most of the states is −9.78 eV, and the next band begins 2.60 eV above that.", "The rest of the states lies in shells that aren't named, such as most elements' outer s, or in no orbital, as between the atoms. At the conduction-band bottom it is so large that the named shells are a poor description. Most metals' empty p shells aren't projected on, so their neighbours' counts and shares take in part of that weight."]}, "run_times": {"this_property": ["Our DFT code, r²SCAN single point with density of states, 2 runs (14 atoms, 100 k-points, 968-point k-mesh for the density of states): 15 to 16 s each on 16 vCPUs (AMD EPYC).", "Of these, the runs added for the analysis of the shells (methods run: r²SCAN) used 4.0 vCPU-minutes.", "Of these, the runs added for the analysis of the band edges (methods run: r²SCAN) used 4.3 vCPU-minutes.", "A calculation may also rest on runs that weren't added for it."]}}